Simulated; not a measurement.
{"material": "amorphous P₀.₉Ta₀.₁O₂.₅ on InP", "family": "amorphous insulators on silicon, germanium and other cubic channels", "design": {"channel": "InP", "host": "P", "guest": "Ta", "share": 0.1, "nitrogen": 0}, "what": "one cell of amorphous P₀.₉Ta₀.₁O₂.₅", "formula": "Ta3O75P27", "method": "Quenched from the melt with the learned potential PET-MAD, which also gave the vibrations, and relaxed with its cell in r²SCAN (our DFT code). The gap with vibrations is from one snapshot, so its difference from the gap at rest is noisy. A gap is at Γ. It passes over one filled level for every 20 anions, and up to as many empty ones that are spread over fewer than ten atoms. The optical permittivity is from r²SCAN in VASP.", "check_against_measurements": {"summary": "This method failed its check, against internal photoemission from one group on 12 channels and photoemission from seven groups on silicon. Between channels, a change in the insulator's conduction edge over the channel's valence edge was 0.68 eV off (root mean square), where 0.5 was allowed and predicting no change gives 0.70. A change of insulator was 0.69 eV off for electrons, against 0.64, and 0.87 for holes, against 0.92. Without silica, both were about twice as far off as predicting no change. Against internal photoemission, the conduction edges of insulators other than silica lay 0.5 eV too low on silicon, on average, and 0.5 eV too high on germanium. Barriers for holes were 0.7 eV too high on average, and Al₂O₃'s and HfO₂'s on silicon 0.9 to 2.3 eV too high. Nine of the alloy channels weren't compared, SiGe among them. The channel's gap, which the barrier for electrons subtracts, is unchecked, as are the density, the permittivity and the bonds.", "properties": {}}, "caveats": ["By our own rule, a cell is partly crystallised if its cations' strongest Bragg peak is over half a perfect crystal's. Glassy ones have 0.15 to 0.4 of it, and some lie between.", "The hybrid's gaps of these glasses can miss those of real films by about 2 eV either way. Silica's is 9.9 eV against a measured 8.9 (Afanas'ev and Stesmans, 2000)."], "quench_ps": 14.4, "partly_crystallised": false, "density_g_cm3": 2.155, "optical_permittivity_zz": 2.049, "gap_ev": {"r2scan": 4.057, "hse06": 5.323, "dielectric_dependent_pbe0": 8.579, "dielectric_dependent_pbe0_with_vibrations": 8.601}, "cations": {"P": {"anions_around": 4.0, "median_bond_angstrom": 1.567}, "Ta": {"anions_around": 6.333, "median_bond_angstrom": 2.013}}, "largest_force_left_ev_angstrom": 0.235, "structure_from_learned_potential": {"lattice_angstrom": [[12.638, 0.0, 0.0], [0.0, 12.638, 0.0], [0.0, 0.0, 12.638]], "sites_fractional": [["P", 0.6304, 0.9796, 0.2011], ["O", 0.7607, 0.7482, 0.6049], ["O", 0.5396, 0.667, 0.3774], ["P", 0.4029, 0.2564, 0.1729], ["O", 0.4623, 0.6613, 0.1086], ["O", 0.3136, 0.2152, 0.7197], ["O", 0.3125, 0.9094, 0.574], ["O", 0.1769, 0.0828, 0.6734], ["O", 0.6203, 0.0963, 0.2448], ["O", 0.0836, 0.0974, 0.0234], ["O", 0.9739, 0.7581, 0.9504], ["O", 0.3578, 0.1469, 0.1715], ["O", 0.3481, 0.3664, 0.4606], ["O", 0.2305, 0.455, 0.0225], ["Ta", 0.24, 0.9395, 0.6844], ["P", 0.4236, 0.7094, 0.3975], ["O", 0.6035, 0.9993, 0.711], ["O", 0.5839, 0.8153, 0.5347], ["P", 0.5035, 0.126, 0.4952], ["P", 0.3423, 0.2618, 0.3923], ["O", 0.1675, 0.1554, 0.8529], ["P", 0.8714, 0.0104, 0.4594], ["P", 0.1874, 0.1909, 0.7302], ["O", 0.6817, 0.5207, 0.3784], ["O", 0.7108, 0.1789, 0.7375], ["O", 0.6564, 0.1597, 0.0666], ["O", 0.248, 0.1996, 0.4076], ["P", 0.5116, 0.6825, 0.7841], ["O", 0.4593, 0.7958, 0.8063], ["O", 0.9306, 0.8251, 0.14], ["O", 0.0574, 0.9615, 0.2274], ["O", 0.9162, 0.2013, 0.9721], ["P", 0.3689, 0.8327, 0.8842], ["P", 0.6417, 0.2068, 0.1803], ["O", 0.1973, 0.255, 0.0281], ["O", 0.83, 0.1142, 0.4804], ["O", 0.2606, 0.6745, 0.118], ["O", 0.0647, 0.6825, 0.1157], ["O", 0.5065, 0.1733, 0.7507], ["Ta", 0.3871, 0.0015, 0.0912], ["P", 0.6384, 0.7343, 0.5947], ["O", 0.7235, 0.2703, 0.2266], ["P", 0.1849, 0.1471, 0.9742], ["P", 0.954, 0.1162, 0.038], ["P", 0.9854, 0.9132, 0.6228], ["O", 0.7991, 0.9122, 0.5001], ["O", 0.6174, 0.0853, 0.8904], ["P", 0.5701, 0.1669, 0.9691], ["O", 0.6098, 0.7178, 0.7149], ["O", 0.4528, 0.2024, 0.4081], ["Ta", 0.904, 0.971, 0.188], ["P", 0.2799, 0.3566, 0.9904], ["P", 0.371, 0.7261, 0.0856], ["P", 0.0097, 0.7791, 0.0563], ["O", 0.4349, 0.628, 0.6999], ["O", 0.3709, 0.8419, 0.1233], ["O", 0.4855, 0.0087, 0.4474], ["O", 0.916, 0.9982, 0.0308], ["O", 0.477, 0.3735, 0.6179], ["O", 0.5263, 0.2599, 0.1853], ["O", 0.408, 0.9257, 0.9474], ["O", 0.4958, 0.4942, 0.4545], ["O", 0.1252, 0.2803, 0.6973], ["O", 0.3422, 0.6648, 0.3314], ["O", 0.8356, 0.73, 0.4169], ["O", 0.7437, 0.9529, 0.178], ["O", 0.1712, 0.8013, 0.2377], ["O", 0.2393, 0.9792, 0.1623], ["P", 0.8367, 0.7927, 0.5126], ["O", 0.2732, 0.8535, 0.8149], ["O", 0.1097, 0.8643, 0.0616], ["O", 0.9829, 0.9793, 0.5124], ["O", 0.3633, 0.3114, 0.2784], ["O", 0.5522, 0.9549, 0.1159], ["O", 0.3635, 0.0282, 0.7471], ["O", 0.4146, 0.9881, 0.263], ["O", 0.9371, 0.1209, 0.1633], ["O", 0.6212, 0.6155, 0.5504], ["O", 0.4083, 0.6973, 0.5209], ["O", 0.8854, 0.9816, 0.3389], ["O", 0.5345, 0.6185, 0.875], ["O", 0.1502, 0.6001, 0.2757], ["O", 0.9427, 0.8003, 0.5772], ["P", 0.6292, 0.1014, 0.7599], ["P", 0.4786, 0.9392, 0.3479], ["O", 0.1026, 0.8864, 0.6408], ["O", 0.6109, 0.1517, 0.5204], ["O", 0.3387, 0.5193, 0.5724], ["O", 0.3741, 0.3313, 0.0856], ["P", 0.1628, 0.6786, 0.1946], ["O", 0.3433, 0.7378, 0.9581], ["P", 0.4044, 0.1328, 0.7068], ["P", 0.5966, 0.5691, 0.4356], ["O", 0.595, 0.9171, 0.3071], ["P", 0.1481, 0.9059, 0.1733], ["O", 0.3255, 0.3214, 0.8906], ["O", 0.4328, 0.8336, 0.3864], ["O", 0.4131, 0.1245, 0.5807], ["O", 0.2747, 0.0702, 0.9916], ["P", 0.4232, 0.4323, 0.5361], ["O", 0.2482, 0.6862, 0.6446], ["O", 0.5501, 0.276, 0.9418], ["O", 0.9241, 0.9592, 0.7079], ["P", 0.3462, 0.6375, 0.6122], ["O", 0.4735, 0.1069, 0.0191]]}, "structure_after_r2scan": {"lattice_angstrom": [[13.362, 0.035, 0.541], [0.035, 11.842, 0.264], [0.541, 0.264, 12.59]], "sites_fractional": [["P", 0.6867, 0.0141, 0.1941], ["O", 0.7315, 0.7597, 0.6356], ["O", 0.5676, 0.6678, 0.3926], ["P", 0.4163, 0.286, 0.1276], ["O", 0.4335, 0.6375, 0.0847], ["O", 0.3285, 0.1486, 0.7351], ["O", 0.2287, 0.9328, 0.5216], ["O", 0.1724, 0.0419, 0.7188], ["O", 0.6361, 0.1374, 0.1995], ["O", 0.1065, 0.1206, 0.0357], ["O", 0.9909, 0.7345, 0.0511], ["O", 0.383, 0.1666, 0.1244], ["O", 0.3528, 0.3994, 0.4166], ["O", 0.2363, 0.501, 0.0241], ["Ta", 0.2098, 0.8954, 0.6548], ["P", 0.4559, 0.6998, 0.3733], ["O", 0.5566, 0.9027, 0.8208], ["O", 0.5617, 0.8131, 0.5626], ["P", 0.4896, 0.1226, 0.4569], ["P", 0.3503, 0.2838, 0.3567], ["O", 0.1726, 0.1914, 0.8521], ["P", 0.8731, 0.0319, 0.5096], ["P", 0.2074, 0.1641, 0.73], ["O", 0.6739, 0.4838, 0.4068], ["O", 0.6809, 0.9975, 0.6711], ["O", 0.6467, 0.1848, 0.0057], ["O", 0.2626, 0.2138, 0.3761], ["P", 0.4702, 0.6514, 0.7803], ["O", 0.4094, 0.7599, 0.8108], ["O", 0.9508, 0.8553, 0.218], ["O", 0.084, 0.0054, 0.2636], ["O", 0.9482, 0.2243, 0.9814], ["P", 0.3203, 0.8127, 0.8838], ["P", 0.6431, 0.2436, 0.1149], ["O", 0.212, 0.2895, 0.02], ["O", 0.8287, 0.138, 0.5393], ["O", 0.2543, 0.6786, 0.1681], ["O", 0.0745, 0.6995, 0.2273], ["O", 0.5034, 0.0789, 0.7131], ["Ta", 0.3781, 0.0009, 0.0615], ["P", 0.6203, 0.7305, 0.6193], ["O", 0.7216, 0.3223, 0.1287], ["P", 0.1974, 0.1764, 0.9699], ["P", 0.9837, 0.144, 0.0591], ["P", 0.959, 0.884, 0.6653], ["O", 0.8005, 0.9226, 0.515], ["O", 0.6323, 0.0957, 0.8411], ["P", 0.5627, 0.1473, 0.9304], ["O", 0.579, 0.6924, 0.7367], ["O", 0.4546, 0.2256, 0.3838], ["Ta", 0.9343, 0.0185, 0.2397], ["P", 0.283, 0.4043, 0.9725], ["P", 0.3491, 0.7139, 0.0889], ["P", 0.0237, 0.785, 0.1437], ["O", 0.4255, 0.6278, 0.6662], ["O", 0.3701, 0.839, 0.1136], ["O", 0.4543, 0.0139, 0.3953], ["O", 0.9476, 0.0195, 0.0762], ["O", 0.4035, 0.3469, 0.6055], ["O", 0.5326, 0.2962, 0.1335], ["O", 0.3625, 0.9179, 0.9279], ["O", 0.4929, 0.5024, 0.4891], ["O", 0.1796, 0.2528, 0.6561], ["O", 0.4037, 0.625, 0.3101], ["O", 0.8074, 0.7225, 0.4488], ["O", 0.7868, 0.0231, 0.2434], ["O", 0.1998, 0.8371, 0.2855], ["O", 0.2535, 0.0057, 0.1665], ["P", 0.8155, 0.7926, 0.539], ["O", 0.2335, 0.8301, 0.8197], ["O", 0.1204, 0.8717, 0.1159], ["O", 0.9631, 0.985, 0.5752], ["O", 0.3768, 0.3339, 0.2397], ["O", 0.6813, 0.9569, 0.0958], ["O", 0.3578, 0.9505, 0.675], ["O", 0.4589, 0.9895, 0.1987], ["O", 0.9707, 0.17, 0.183], ["O", 0.6278, 0.6078, 0.567], ["O", 0.3997, 0.7213, 0.488], ["O", 0.9198, 0.0279, 0.3912], ["O", 0.4677, 0.5564, 0.8549], ["O", 0.1934, 0.6369, 0.3666], ["O", 0.9143, 0.7832, 0.598], ["P", 0.6042, 0.9984, 0.7594], ["P", 0.4991, 0.9481, 0.2986], ["O", 0.0697, 0.8487, 0.6674], ["O", 0.5946, 0.1243, 0.4731], ["O", 0.3163, 0.5373, 0.5512], ["O", 0.3832, 0.371, 0.0459], ["P", 0.1826, 0.7031, 0.2696], ["O", 0.2936, 0.7267, 0.9791], ["P", 0.4018, 0.0667, 0.6735], ["P", 0.6017, 0.5569, 0.4593], ["O", 0.615, 0.9534, 0.2938], ["P", 0.1651, 0.9361, 0.2087], ["O", 0.3108, 0.3836, 0.861], ["O", 0.4669, 0.8248, 0.3274], ["O", 0.4072, 0.1171, 0.5532], ["O", 0.2857, 0.0964, 0.9747], ["P", 0.3938, 0.4343, 0.5242], ["O", 0.261, 0.7254, 0.6317], ["O", 0.4949, 0.2389, 0.9052], ["O", 0.9005, 0.9057, 0.7638], ["P", 0.3453, 0.6565, 0.5871], ["O", 0.5044, 0.046, 0.9943]]}, "run_times": ["r²SCAN and HSE06 on the channel's crystal in our DFT code (8 atoms): 28 s on 16 vCPUs (AMD EPYC).", "melt, quench and vibrations of the glass with PET-MAD, 6 runs (105 atoms): 2,203 to 3,036 s each on 4 vCPUs (AMD EPYC).", "r²SCAN relaxation of the glass in our DFT code, 6 runs (105 atoms): 554 to 1,867 s each on 16 vCPUs (AMD EPYC, Intel Xeon).", "levels of the glass in our DFT code, once with HSE06 and twice with dielectric-dependent PBE0, 6 runs (105 atoms): 266 to 428 s each on 16 vCPUs (AMD EPYC).", "melt and quench of the insulator on the channel with PET-MAD, 10 runs (247 atoms): 791 to 1,487 s each on 16 vCPUs (AMD EPYC, Intel Xeon).", "r²SCAN relaxation of the stack in our DFT code, 10 runs (247 atoms): 328 to 906 s each on 16 vCPUs (AMD EPYC, Intel Xeon)."]}